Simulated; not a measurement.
{"formula": "YF3", "space_group": "P-3c1", "property": "band gap", "method": {"name": "HSE06, without phonons or spin–orbit coupling, but for the values that name the coupling", "program": "dft"}, "notes": ["The remaining notes are on the crystal's structure and ground state.", "A real form can lie above another if it is made at high pressure or temperature. DFT can also misrank two forms, as r²SCAN puts rutile above anatase, and hcp Co above bcc."], "values": {"band_gap_eV": 10.02, "gap_type": "direct", "valence_top_at": "Γ", "conduction_bottom_at": "Γ", "least_direct_gap_eV": 10.02, "band_gap_with_spin_orbit_eV": 10.01}, "structure": {"cell": {"a": 6.765, "c": 6.95}, "sites": [["Y", "6f", 0.3458, 0, 0.25], ["F", "2a", 0, 0, 0.25], ["F", "4d", "1/3", "2/3", 0.1822], ["F", "12g", 0.0675, 0.3742, 0.9211]], "relaxed_in": "r²SCAN", "starting_structure": "a calculated one from the Materials Project"}, "ground_state": {"method": "r²SCAN", "program": "dft", "energy_above_hull_meV_per_atom": 27, "band_gap_eV": 8.45, "magnetic_order": "none"}, "notes_on_the_results": {"notes": ["The gap with spin–orbit coupling is HSE06's, less the 0.01 eV that the coupling takes from the gap in r²SCAN on this structure.", "The remaining notes are on the crystal's structure and ground state.", "The crystal lies 27 meV per atom above another structure of this formula, a measured one (COD 4124705) in space group Pnma."], "on_the_method": {"known_error": "In our tests on 19 halides to which it gave over 6 eV, HSE06 was 2 eV narrower than the measured gap on average."}}, "run_times": {"this_property": ["HSE06 single point with band energies (24 atoms, 18 k-points, bands at 2 k-points): 17 s on 16 vCPUs (AMD EPYC).", "r²SCAN+SOC single point with band energies (24 atoms, 48 k-points, with a search for the band edges over many further k-points): 16 s on 16 vCPUs (AMD EPYC).", "Together these used 8.8 vCPU-minutes.", "Of these, the runs added for a study of the band edges with spin–orbit coupling (methods run: r²SCAN+SOC) used 4.3 vCPU-minutes.", "A calculation may also rest on runs that weren't added for it."]}}